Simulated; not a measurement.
{"formula": "Mn2PtZn", "space_group": "F-43m", "property": "Bader charges", "method": {"name": "r²SCAN, with Bader's analysis of the density", "program": "our DFT code", "known_error": "In our tests on over 100 crystals, our DFT code's and VASP's mean charges of an element differed by 0.01 e in the median, and by about 0.3 e at most, in perchlorates, where our DFT code's match a calculation with all the electrons."}, "notes": ["Sites are numbered by element in the order of the structure's list, and are given only where an element's atoms differ by 0.05 e or more.", "A Bader charge is not an oxidation state: in a salt it's usually smaller, and in an alloy it also counts how the atoms share the space.", "Our own script averages the atoms' charges, and gives any maximum of the density on a bond between two like atoms of a non-metal or metalloid to those atoms.", "Electrons between the atoms, as in an electride, count as an atom's unless the density has a maximum there.", "The values leave out spin–orbit coupling.", "The remaining notes are on the crystal's structure and ground state.", "r²SCAN can give a metal moments that are too large, or that the real one lacks, and can choose the wrong order.", "r²SCAN's large moments on Mn made several metals' volumes over 5% too large in our tests."], "structure": {"cell": {"a": 6.132}, "sites": [["Mn", "4a", 0, 0, 0], ["Mn", "4c", 0.25, 0.25, 0.25], ["Pt", "4b", 0.5, 0.5, 0.5], ["Zn", "4d", 0.75, 0.75, 0.75]], "relaxed_in": "r²SCAN", "starting_structure": "a calculated one from the Alexandria database"}, "values": {"mean_charges_e": {"Mn": 0.63, "Pt": -1.47, "Zn": 0.2}, "charges_of_unlike_sites_e": {"Mn1": 0.59, "Mn2": 0.68}, "mean_basin_volumes_Å3": {"Mn": 11.9, "Pt": 21.7, "Zn": 12.2}}, "ground_state": {"method": "r²SCAN", "program": "our DFT code", "energy_above_hull_meV_per_atom": 44, "magnetic_order": "ferrimagnetic"}, "run_times": {"this_property": ["Our DFT code, r²SCAN single point with Bader charges (4 atoms, 16×16×16 k-mesh, spin-polarised): 53 s on 4 vCPUs (AMD EPYC)."]}}